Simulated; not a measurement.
{"property": "capture of carriers at a defect's level", "host": "β-Ga₂O₃", "formula": "Ga2O3", "space_group": "C2/m", "defect": "Fe on a site of Ga next to N on a site of O", "symbol": "Fe_Ga–N_O", "level": "(+1/0)", "lies_on": "site 2 of Ga's 2 kinds (6 O at a mean 2.00 Å in the crystal) and site 3 of O's 3 kinds (3 Ga at a mean 1.87 Å in the crystal)", "method": "Every value is calculated by DFT, and not measured, in our plane-wave PAW DFT code. Each is under its method's name: the screened hybrid HSE06; DD-r²SCAN, which is r²SCAN with a share of 1/ε∞ = 0.265 of unscreened exact exchange; the middle-range hybrid HISS; or plain r²SCAN, whose gap is too narrow. The cell has 170 sites, on r²SCAN's lattice, with one mean-value k-point and smooth cutoffs centred on 510 eV (HSE06 and HISS) and 540 eV (DD-r²SCAN and r²SCAN). Each charge's start came from a search of many sites, shapes and spins in r²SCAN and HSE06, on an earlier build. HSE06 relaxed those starts. To find two states that a downhill path joins, one charge's structure is then given the other charge and relaxed. Each method relaxed both states at those spins, and followed each along the line through the minima, with closed shells kept unpolarised. Lower electronic states were searched for at both minima's structures, and not at the other points. The points take a looser SCF tolerance than the default, which moved a test's energy by under 0.2 meV. Where the carrier leaves its orbital on the defect, the difference of the two curves is extended as a straight line. Levels have Kumagai and Oba's correction (Phys. Rev. B 89, 195205), and count from that method's own band edges. The ions beyond the cell are added, as a second vibration that a point charge displaces, to the relaxation energies, Huang–Rhys factors, light, barriers and cross-sections. Cross-sections follow Alkauskas, Yan and Van de Walle (Phys. Rev. B 90, 075202), on each method's anharmonic curves. All take HSE06's electron–phonon coupling with the bands within 26 meV of the edge, uncorrected for the cell's charge, and a point charge's Sommerfeld factor at HSE06's harmonic mean mass. That analysis is by our own code. There is no spin–orbit coupling, dispersion term, vibrational entropy or narrowing of the gap by vibrations.", "lab_check": {"result": "This kind missed most of the marks that were set before it was compared with measurements. Only its levels passed. The figures are HSE06's, mostly for Si, Ge and GaN, and no gate oxide or silicon nitride was checked.", "levels": "Passed in HSE06 and DD-r²SCAN, and missed in the other two. 55 of 57 were found, and missed by 0.13 eV on average (10% of the gap), and by up to 0.67. DD-r²SCAN's missed by 0.13, HISS's by 0.18 and r²SCAN's by 0.28. Differences within a host missed by 0.14 eV, which is 90% of their mean size, though those over 0.2 eV had the right sign in 93% of pairs. The only three in oxides (Ga₂O₃ and ZnO) were all about 0.4 eV too shallow (34 to 71% of their depth). HSE06's gaps of GaN and AlN are 8% too narrow, and the other hybrids' 5 to 16% too wide. Oxides' gaps may be further off.", "relaxation_energies": "Missed. 20 were too large by 0.17 eV on average (53% of the measured mean), as an offset and not a factor, and the other hybrids' were larger still. In GaN about 0.07 eV of that comes from how the measured ones are defined. Changes within a host were good to 28%, and those over 0.1 eV had the right sign in 96% of pairs. Ten phonon energies were 37% too low, largely as they leave out the ions beyond the cell.", "light": "Missed. All 16 energies were too low, by 0.45 eV on average (17%; DD-r²SCAN's missed by 12% and HISS's by 11%) and by up to 1.3 in ZnO, though changes over 0.2 eV within a host all had the right sign. Ten widths in GaN were within 11% on average, but their order was unreliable.", "cross_sections": "Missed badly. 30 of 44 got a value. The 16 that release under three times their relaxation energy were off by a median factor of 10, and by up to 10⁵. The other 14 were off by a median factor of about 6,000, and by up to 10¹⁰ or more, nearly all too low, as were all 7 at attractive centres.", "barriers": "Missed. The cross-sections' own had a value for only 11, which missed by 0.02 eV on average, or as much as their size. Of the 16 classical barriers on the curves, 8 were under 0.1 eV, and the rest were 0.12 to 2.3 eV. So a high barrier or a small cross-section here doesn't show that the real capture is slow."}, "known_error": "A random sample, of 69 levels of 25 defects, was repeated in HSE06 in a cell about twice as large, at one k-point. In gaps over 2 eV the levels moved by 0.3% of the gap on average, the relaxation energies by 1.5% of their mean and the barriers by 5% of theirs. In narrower gaps those were 1.3%, 7% and 27%, the last mostly in a few cases. Cross-sections typically moved under twofold, but at worst by over 10⁵ (in Ge). By the later, fuller set of those repeats, about one in nine distances between the minima, and one in seven Huang–Rhys factors, moved by 10% or more. Searching 26 crossings in all coordinates changed their barriers by about 20% of their mean, and lowered 5 by over 0.1 eV. In a small cell, VASP's HSE06 repeated 172 sums of the two relaxation energies to 0.3% of their mean in the wider gaps, and to 0.5% in the narrower. In one more it ended in another electronic state, and was 55% higher. A barrier that rests on an extended curve is rough. Searching 61 defects again, with three times the random moves, found a lower state at 7 of their 183 stable charges (4%).", "definitions": "Q is the mass-weighted distance along the straight line from the higher charge's minimum (x = 0) to the lower's (x = 1). A charge's relaxation energy is its energy at the other's structure above its own minimum. Its phonon energy is from the cell's curvature along Q about that minimum, and its Huang–Rhys factor counts the phonons in its relaxation. A barrier on the curves is the least classical energy at which the two states meet, with the carrier at its band's edge. Tunnelling or a crossing off the line can make a real activation energy far lower, and a repulsive centre's field adds to it. Marcus's is (released − λ)²/4λ, for the mean relaxation energy λ, where the two are within twofold. A capture is inverted if it releases more than the final charge's relaxation energy. Light's energies are vertical ones, between the level and that band's edge. They're given where they lie in the gap and both charges keep the carrier on the defect, and don't show that it glows. A width is at half height, for a Gaussian. It takes one vibration along the line for all those in the cell, and so is narrower than they would give wherever soft and stiff ones both take part. A cross-section is for direct capture by many phonons alone, into one final structure, and is the coefficient over √(3kT/m), with the density-of-states mass. It leaves out capture through excited or hydrogen-like states, other vibrations, Auger capture and light, so a real one can be far larger. The carrier is taken to be in its band, though many oxides trap holes by themselves. A host's atom between the sites, with an empty site beside it, has sometimes just swung aside by about 1 Å, with its bonds whole. A small v is a vacancy.", "notes_with_values_in_HSE06_unless_they_name_another_method": ["In this host HSE06 traps a hole with no defect, about 0.24 eV from its band's edge. So a defect binds one only by as much as its level is deeper than that.", "Some of these results are doubtful; see the notes after them."], "band_gap_eV": {"HSE06": 4.21, "DD-r²SCAN": 5.54, "HISS": 5.39, "r²SCAN": 3.02}, "level_above_valence_band_eV": {"HSE06": 3.45, "DD-r²SCAN": 4.25, "HISS": 3.77, "r²SCAN": 0.55}, "distance_between_the_minima_u½Å": {"HSE06": 1.46, "DD-r²SCAN": 1.48, "HISS": 1.48, "r²SCAN": 4.07}, "longest_move_of_an_atom_Å": {"HSE06": 0.15, "DD-r²SCAN": 0.15, "HISS": 0.15, "r²SCAN": 0.58}, "part_of_each_relaxation_energy_from_ions_beyond_the_cell_eV": 0.3, "states": [{"charge": 1, "net_spin_μB": 5, "structure_in_HSE06": "One Fe lies on a 6-fold site of Ga, with 5 O at 1.93 to 2.13 Å and 1 N at 2.09 Å. One N lies 0.62 Å from a 3-fold site of O, with 1 O at 1.51 Å, 2 Ga at 1.96 Å and 1 Fe at 2.09 Å. Those two atoms are 2.09 Å apart.", "relaxation_energy_eV": {"HSE06": 0.92, "DD-r²SCAN": 0.99, "HISS": 1.02, "r²SCAN": 0.55}, "phonon_energy_meV": {"HSE06": 51, "DD-r²SCAN": 53, "HISS": 54, "r²SCAN": 66}, "Huang_Rhys_factor": {"HSE06": 16.0, "DD-r²SCAN": 17.0, "HISS": 17.0, "r²SCAN": 7.5}}, {"charge": 0, "net_spin_μB": 4, "structure_in_HSE06": "One Fe lies on a 6-fold site of Ga, with 5 O at 2.05 to 2.22 Å and 1 N at 2.10 Å. One N lies 0.62 Å from a 3-fold site of O, with 1 O at 1.53 Å, 2 Ga at 1.94 Å and 1 Fe at 2.10 Å. Those two atoms are 2.10 Å apart.", "relaxation_is_a_rough_one_from_an_extended_curve_in": "r²SCAN", "relaxation_energy_eV": {"HSE06": 0.89, "DD-r²SCAN": 0.96, "HISS": 0.99, "r²SCAN": 3.09}, "phonon_energy_meV": {"HSE06": 47, "DD-r²SCAN": 49, "HISS": 50, "r²SCAN": 33}, "Huang_Rhys_factor": {"HSE06": 16.0, "DD-r²SCAN": 17.0, "HISS": 18.0, "r²SCAN": 88.0}}], "electron_capture": {"reaction": "Fe_Ga–N_O(+1) + e⁻ → Fe_Ga–N_O(0)", "centre": "attractive", "energy_released_eV": {"HSE06": 0.76, "DD-r²SCAN": 1.29, "HISS": 1.62, "r²SCAN": 2.47}, "barrier_rests_on_an_extended_curve_in": "r²SCAN", "barrier_on_the_curves_eV": {"HSE06": 0.01, "DD-r²SCAN": 0.03, "r²SCAN": 0.05}, "Marcus's_barrier_eV": {"HSE06": 0.01, "DD-r²SCAN": 0.03, "HISS": 0.1}, "emitted_light_eV": {"DD-r²SCAN": 0.33, "HISS": 0.63}, "absorbed_light_that_frees_the_carrier_eV": {"HSE06": 1.68, "DD-r²SCAN": 2.28, "HISS": 2.64}, "doubts_on_the_cross_section": "An attractive centre often captures much faster through its hydrogen-like states.", "direct_multiphonon_cross_section_at_300_K_cm²": {"HSE06": 4.7e-16, "DD-r²SCAN": 3.2e-16, "HISS": 6.6e-17}, "its_range_among_the_hybrids_in_decades": 0.9, "in_HSE06": {"coupling_eV_per_u½Å": 0.0054, "coupling_taken_at": "Fe_Ga–N_O(0)", "Sommerfeld_factor_at_300_K": 7.7, "coefficient_at_300_K_cm³_per_s": 1.1e-08, "cross_section_cm²": {"150 K": 1e-15, "450 K": 2.9e-16}, "its_activation_energy_near_300_K_eV": -0.03}}, "hole_capture": {"reaction": "Fe_Ga–N_O(0) + h⁺ → Fe_Ga–N_O(+1)", "centre": "neutral", "energy_released_eV": {"HSE06": 3.45, "DD-r²SCAN": 4.25, "HISS": 3.77, "r²SCAN": 0.55}, "barrier_on_the_curves_eV": {"DD-r²SCAN": "over 2.5", "r²SCAN": 0.0}, "Marcus's_barrier_eV": {"HSE06": 1.78, "DD-r²SCAN": "over 2.5", "HISS": 1.9}, "emitted_light_eV": {"HSE06": 2.52, "DD-r²SCAN": 3.26, "HISS": 2.75}, "its_width_at_0_K_eV": {"HSE06": 0.55, "DD-r²SCAN": 0.57, "HISS": 0.58}, "absorbed_light_that_frees_the_carrier_eV": {"DD-r²SCAN": 5.21, "HISS": 4.76}, "doubts_on_the_cross_section": "In HSE06 the capture releases over three times its relaxation energy, where one vibration gives far too little, and other routes usually take over.", "direct_multiphonon_cross_section_at_300_K_cm²": {"HSE06": "under 1e-24", "DD-r²SCAN": "under 1e-24", "HISS": "under 1e-24"}, "in_HSE06": {"coupling_eV_per_u½Å": 0.0025, "coupling_taken_at": "Fe_Ga–N_O(+1)", "Sommerfeld_factor_at_300_K": 1.0}}, "agreement_between_methods": {"the_level_lies": {"in the gap's upper half": "HSE06, DD-r²SCAN and HISS", "in the gap's lower half": "r²SCAN"}, "the_lower_barrier_on_the_curves_is": {"the electron's": "HSE06, DD-r²SCAN and HISS", "the hole's": "r²SCAN"}, "the_electron's_capture_is": {"not inverted": "HSE06 and r²SCAN", "inverted": "DD-r²SCAN and HISS"}, "the_hole's_capture_is": {"inverted": "HSE06, DD-r²SCAN and HISS", "not inverted": "r²SCAN"}, "range_of_λ_among_the_hybrids_as_percent_of_its_mean": 10}, "atoms_in_HSE06": {"orbital_that_takes_the_carrier": "By Löwdin's projections at x = 0.5 and one k-point, which can make like atoms differ, it has 93% on Fe1 (mostly d), and 0% on the half of the atoms that is furthest from the defect.", "bonds_and_near_distances_that_change_most_Å_from_+1_to_0": ["O2–Fe1 1.935 → 2.052", "O3–Fe1 1.935 → 2.051", "O5–Fe1 2.130 → 2.219", "O6–Fe1 2.135 → 2.222", "O4–Fe1 2.004 → 2.074", "Ga3–O2 1.951 → 1.889"], "columns": "atom | place at x = 0, in Å from the defect's middle | move to x = 1, in Å | moments at x = 0 and 1, in μB | Bader charges likewise", "nearest_atoms": ["Fe1 | 1.04 0.00 -0.14 | -0.02 0.00 -0.01 | 4.20 3.61 | 1.93 1.44", "N1 | -1.04 0.00 0.14 | -0.03 0.00 0.00 | 0.10 0.05 | -0.91 -0.93", "O1 | -1.35 0.00 1.62 | -0.02 0.00 0.01 | 0.01 0.01 | -0.94 -0.96", "O2 | 1.25 1.53 -1.31 | 0.10 0.11 -0.03 | 0.15 0.06 | -1.32 -1.35", "O3 | 1.25 -1.53 -1.31 | 0.10 -0.11 -0.03 | 0.15 0.06 | -1.32 -1.35", "Ga1 | -1.94 1.53 -0.67 | 0.01 0.00 0.00 | 0.01 0.01 | 1.91 1.91", "Ga2 | -1.94 -1.53 -0.68 | 0.00 0.00 0.00 | 0.01 0.01 | 1.91 1.91", "O4 | 2.92 0.00 0.56 | 0.04 0.00 0.04 | 0.11 0.06 | -1.34 -1.35", "O5 | 0.88 -1.58 1.28 | 0.00 -0.10 0.02 | 0.07 0.04 | -1.33 -1.34", "O6 | 0.88 1.58 1.28 | 0.00 0.10 0.02 | 0.07 0.04 | -1.33 -1.34", "Ga3 | 0.97 3.07 -0.14 | 0.01 -0.01 -0.01 | 0.01 0.01 | 2.06 2.05"]}, "curves_in_HSE06": {"columns": "x | Q in u½Å | the cell's energy in eV above its own minimum, of Fe_Ga–N_O(+1) | of Fe_Ga–N_O(0). Brackets mark a point that the curve leaves out, as one charge's electrons are changing their state there or before it, and a dash one that wasn't obtained.", "points": ["-1.87 | -2.74 | 2.609 | –", "-1.39 | -2.04 | 1.410 | –", "-0.93 | -1.36 | 0.610 | –", "-0.46 | -0.68 | 0.148 | (1.203)", "0.00 | 0.00 | 0.000 | 0.596", "0.25 | 0.37 | 0.041 | 0.332", "0.50 | 0.73 | 0.162 | 0.146", "0.75 | 1.10 | 0.359 | 0.036", "1.00 | 1.46 | 0.627 | 0.000", "1.49 | 2.18 | 1.349 | 0.134", "2.04 | 2.99 | 2.436 | 0.589", "2.63 | 3.84 | 3.859 | 1.387", "3.26 | 4.77 | 5.673 | 2.584"]}, "host_crystal": {"primitive_cell_Å": ["0.0000 3.0398 0.0000", "-1.3888 0.0000 5.6410", "6.1283 -1.5199 0.0022"], "supercell_matrix": [[-2, -2, -1], [-4, 1, 0], [1, -1, -2]], "nearest_image_Å": 12.6, "means_over_directions_in_r²SCAN": {"optical_permittivity": 3.78, "static_permittivity": 11.0, "mean_longitudinal_optical_phonon_meV": 80}, "masses_of_one_band_and_valley_in_HSE06": {"electron": {"density_of_states": 0.27, "harmonic_mean": 0.27}, "hole": {"density_of_states": 3.7, "harmonic_mean": 3.6}}}, "notes_on_the_results": {"notes_with_values_in_HSE06_unless_they_name_another_method": ["In r²SCAN the search's lowest Fe_Ga–N_O(+1) had a net spin of 1 μB, but that method's values here are at HSE06's spin.", "This Fe_Ga–N_O(0) lies 1.82 eV above the lowest that was found at that charge, and so is metastable. The level between the two charges' lowest states is at 1.63 eV from the valence band's edge.", "In the search for starts this pair at 0 lay above its separated parts at every Fermi level, so there it isn't bound, and would last only while they can't move.", "In r²SCAN an atom ended over 0.25 Å from its start, so the values are for another structure than HSE06's.", "In r²SCAN a curve has a hump between the minima, so the straight line is a poor path, and its barriers, phonon energies and cross-sections may be far off."]}, "run_times": ["HSE06 relaxation and search for lower electronic states in our DFT code, 4 runs (170 atoms): 34 to 91 s each on one H100.", "HSE06 in our DFT code: both charges' relaxations, the points of both curves, and the searches for lower electronic states (170 atoms): 370 s on one H100.", "HSE06 relaxation of the perfect supercell, and band edges in the primitive cell, in our DFT code (170 atoms): 19 s on one H200.", "HSE06 electron–phonon couplings with the band edges in our DFT code (170 atoms): 246 s on one H100.", "DD-r²SCAN in our DFT code: both charges' relaxations, the points of both curves, and the searches for lower electronic states (170 atoms): 473 s on one H100.", "DD-r²SCAN relaxation of the perfect supercell, and band edges in the primitive cell, in our DFT code (170 atoms): 17 s on one H200.", "HISS in our DFT code: both charges' relaxations, the points of both curves, and the searches for lower electronic states (170 atoms): 411 s on one H100.", "HISS relaxation of the perfect supercell, and band edges in the primitive cell, in our DFT code (170 atoms): 51 s on one H200.", "r²SCAN in our DFT code: both charges' relaxations, the points of both curves, and the searches for lower electronic states (170 atoms): 2,574 s on 32 vCPUs (Intel Xeon Platinum 8488C).", "r²SCAN relaxation of the perfect supercell, and band edges in the primitive cell, in our DFT code (170 atoms): 20 s on 32 vCPUs (AMD EPYC)."]}